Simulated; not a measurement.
{"formula": "La2ScIr4Si3", "space_group": "P-4m2", "property": "relaxed structure and formation energy", "method": {"name": "r²SCAN", "program": "our DFT code", "known_error": "On alloys and other crystals with few anions or none in our tests, it missed measured formation enthalpies by 0.05 eV per atom and volumes by 1.5% on average. Its competing phases and elements may have used any of our builds. Put on one zero, their energies agreed within 0.13 meV per atom in nine of ten, but about one magnetic run in fifty ended in another state."}, "notes": ["A learned potential took the relaxation's first steps, and DFT finished it. No distortion of lower symmetry was looked for, except any that an order of spins or orbitals brings, so the crystal may be unstable against one.", "The values with spin–orbit coupling rest on a further run, with no atom moved. All the others leave it out. In our tests on six compounds, our DFT code and VASP differed by 0.01 eV per atom on average in the coupling's effect on the formation energy.", "The hull is built from a list of measured and predicted phases of these elements, in the same method. Most of those were relaxed by a learned potential and then loosely by DFT, which in a few left the potential's cell as it was.", "In our tests the cohesive energies of 22 transition metals missed by 0.4 eV per atom on average, and a compound carries its elements' errors in proportion.", "The states at the Fermi level are averaged over about 0.1 eV.", "A label such as Ir1 counts that element's sites, in the structure's order.", "The formation energy is relative to double hcp La, hcp Sc (ferromagnetic in r²SCAN, unlike the real metal; the moments lower that metal by about 40 meV per Sc atom), fcc Ir and diamond Si.", "Our list of phases has no other structure of this formula, so none was compared."], "values": {"formation_energy_eV_per_atom": -1.092, "energy_above_hull_meV_per_atom": 38, "cohesive_energy_eV_per_atom": 6.53, "band_gap_eV": 0.0, "states_at_fermi_level_per_eV_per_atom": 0.47, "unenhanced_sommerfeld_coefficient_mJ_per_K2_per_mol_of_atoms": 1.11, "density_g_per_cm3": 10.61, "volume_Å3_per_atom": 18.4, "magnetic_order": "none", "formation_energy_with_spin_orbit_eV_per_atom": -1.081, "band_gap_with_spin_orbit_eV": 0.0, "states_at_fermi_level_with_spin_orbit_per_eV_per_atom": 0.5, "dimensions_of_bonding": 3, "is_polar": false, "nearest_neighbours_Å": {"Ir–Si": 2.43, "Sc–Ir": 2.62, "La–Ir": 3.16}, "neighbours": {"La": "8 Ir (4 at 3.16 and 4 at 3.32 Å), 6 Si (4 at 3.22 and 2 at 3.44 Å) and 2 Sc at 3.44 Å [1 more Si at 3.85 Å]", "Sc": "4 Ir at 2.62 Å, 4 Si at 2.94 Å and 4 La at 3.44 Å [distorted cuboctahedron]", "Ir1 and Ir2": "4 Si at 2.43 Å, 4 Ir at 2.94 Å and 4 La at 3.32 Å", "Ir3": "3 Si (1 at 2.46 and 2 at 2.62 Å), 2 Sc at 2.62 Å and 4 La at 3.16 Å", "Si1": "4 Ir at 2.62 Å, 4 Sc at 2.94 Å and 4 La at 3.44 Å [distorted cuboctahedron]", "Si2": "5 Ir (4 at 2.43 and 1 at 2.46 Å) and 4 La at 3.22 Å [1 more La at 3.85 Å]"}, "shortest_distances_of_other_pairs_Å": {"Si–Si": 3.88}, "lowest_mixture_of_other_formulas": [{"formula": "LaIr2Si", "space_group": "I4_1/amd", "share_of_atoms": 0.4, "formation_energy_eV_per_atom": -1.075, "structure_is_by_analogy": true}, {"formula": "LaIrSi", "space_group": "P2_13", "share_of_atoms": 0.3, "formation_energy_eV_per_atom": -1.099, "structure_is_from": "the Materials Project"}, {"formula": "ScIrSi", "space_group": "Pnma", "share_of_atoms": 0.3, "formation_energy_eV_per_atom": -1.234, "structure_is_from": "the Materials Project"}], "energy_above_that_mixture_meV_per_atom": 38}, "structure": {"cell": {"a": 4.158, "c": 10.644}, "sites": [["La", "2g", 0, 0.5, 0.2574], ["Sc", "1a", 0, 0, 0], ["Ir", "1c", 0.5, 0.5, 0.5], ["Ir", "1d", 0, 0, 0.5], ["Ir", "2g", 0, 0.5, 0.8506], ["Si", "1b", 0.5, 0.5, 0], ["Si", "2g", 0, 0.5, 0.6191]], "relaxed_in": "r²SCAN", "before_relaxation": {"source": "a calculated one from the Alexandria database", "space_group": "P-4m2", "cell": {"a": 4.162, "c": 10.734}, "sites": [["La", "2g", 0, 0.5, 0.2581], ["Sc", "1a", 0, 0, 0], ["Ir", "1c", 0.5, 0.5, 0.5], ["Ir", "1d", 0, 0, 0.5], ["Ir", "2g", 0, 0.5, 0.8498], ["Si", "1b", 0.5, 0.5, 0], ["Si", "2g", 0, 0.5, 0.6199]]}}, "notes_on_the_results": {"notes": ["No lower state came from starting with parallel spins."]}, "run_times": {"relaxation_and_ground_state": ["The learned potential PET-MAD, first guess at the structure, which DFT may not use (10 atoms): 11 s on 4 vCPUs (AMD EPYC).", "Our DFT code, r²SCAN single point, 5 runs (10 atoms): from 10 s (196 k-points, light settings) to 25 s (486 k-points) on 4 vCPUs (AMD EPYC), summing to 97 s.", "Our DFT code, r²SCAN relaxation (10 atoms, 196 k-points, 5 steps): 22 s on 4 vCPUs (AMD EPYC).", "Our DFT code, r²SCAN single point with band energies (10 atoms, 256 k-points, bands at 126 k-points): 11 s on 16 vCPUs (AMD EPYC).", "Our DFT code, r²SCAN single point with density of states (10 atoms, 147 k-points, 1,176-point k-mesh for the density of states): 19 s on 4 vCPUs (AMD EPYC).", "Our DFT code, r²SCAN+SOC single point with density of states (10 atoms, 147 k-points, 1,176-point k-mesh for the density of states): 31 s on 16 vCPUs (AMD EPYC).", "Together these used 21 vCPU-minutes."]}}